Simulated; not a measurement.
{"formula": "Cs2NbF6", "space_group": "P-3m1", "property": "quasiparticle band gap", "method": {"name": "G₀W₀ from r²SCAN, without phonons or spin–orbit coupling, but for the values that name the coupling", "program": "VASP 6.6.1", "known_error": "We have no test on such magnets, and in our tests on 16 magnetic insulators of 3d metals, G₀W₀ from r²SCAN missed the measured gap, mostly an optical one, by 0.35 eV on average and by 1.1 at worst, and was usually too narrow."}, "notes": ["Whether the gap is direct is judged in the zone of the magnetic cell, which is twice as large as the crystal's primitive cell and folds its bands.", "Excitations within a partly filled d shell can absorb light far below this gap.", "VASP gives the quasiparticle levels, in the ground state's magnetic order, and our own scripts extrapolate them in k-points and basis and interpolate them between k-points.", "The remaining notes are on the crystal's structure and ground state.", "r²SCAN can choose the wrong magnetic order, or give one to a crystal that really has none."], "caution": "Some of these results are doubtful; see the notes after them.", "values": {"band_gap_eV": 4.27, "gap_type": "indirect, but nearly direct", "least_direct_gap_eV": 4.29, "numerical_error_eV": 0.17, "band_gap_with_spin_orbit_eV": 4.19, "band_gap_in_r²SCAN_eV": 0.88, "quasiparticle_weight_at_valence_top": 0.81, "quasiparticle_weight_at_conduction_bottom": 0.8}, "structure": {"cell": {"a": 6.422, "c": 4.855}, "sites": [["Cs", "2d", "1/3", "2/3", 0.3003], ["Nb", "1a", 0, 0, 0], ["F", "6i", 0.1532, 0.8468, 0.7888]], "relaxed_in": "r²SCAN", "starting_structure": "a calculated one from the Materials Project"}, "ground_state": {"method": "r²SCAN", "program": "our DFT code", "energy_above_hull_meV_per_atom": 0, "band_gap_eV": 0.88, "magnetic_order": "antiferromagnetic", "kind_of_order_is_decided_in_this_method": false}, "notes_on_the_results": {"notes": ["Other k-points, in another valley or along a flat band, lie so near an edge in energy that whether the gap is direct is too close to tell.", "By their charge within the atoms' spheres, the states at the top are 63% Nb d and 16% F p, and those at the bottom 64% Nb d and 14% F p. In these runs r²SCAN's own gap is 0.88 eV. The electrons' permittivity ε∞, in the RPA on r²SCAN's orbitals, is 2.2 on the finest mesh. The quasiparticles' weights Z are 0.81 at the top and 0.80 at the bottom.", "Convergence: meshes of 8 and 18 k-points, with the screening and the empty bands cut off at 100 eV, put the two edge states 4.17 eV apart. Extrapolating the mesh changes that by 0.00 eV, and extrapolating the basis by +0.10 eV. These steps are numerical, and only their sum is G₀W₀'s gap. The basis's effect was found on a coarse mesh, in the chemical cell with parallel spins, with cutoffs of up to 330 eV, and carried to these states by a fit on their orbitals. The gap's numerical error is about ±0.17 eV, mostly from the basis.", "With spin–orbit coupling and the spins along c, the gap is 4.19 eV. The shifts are those of like states in self-consistent r²SCAN+U, at the edges' k-points and others near them in energy. That run has a U of 4 eV, starts from the collinear filling of the d orbitals, and tries no other.", "The remaining notes are on the crystal's structure and ground state.", "Learned potentials relaxed some other structures of this formula and put them higher, and DFT didn't calculate them, so one may still be lower.", "The magnetic order is undecided, since the lowest states are too close to rank with confidence.", "The gap depends on the order: in r²SCAN and on the same k-points, another state, with a net moment of 1.0 μB per formula unit, has a gap that is 0.08 eV narrower."]}, "run_times": {"this_property": ["Our DFT code, r²SCAN single point with band energies (18 atoms, 144 k-points, bands at 3 k-points, spin-polarised): 9 s on 16 vCPUs (AMD EPYC)."]}}